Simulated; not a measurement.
{"formula": "C15H10F6S2", "space_group": "P-1", "property": "Bader charges", "method": {"name": "r²SCAN+rVV10, with Bader's analysis of the density", "program": "our DFT code", "known_error": "In our tests on over 100 crystals, our DFT code's and VASP's mean charges of an element differed by 0.01 e in the median, and by about 0.3 e at most, in perchlorates, where our DFT code's match a calculation with all the electrons."}, "notes": ["Sites are numbered by element in the order of the structure's list, and are given only where an element's atoms differ by 0.05 e or more.", "A Bader charge is not an oxidation state: in a salt it's usually smaller, and in an alloy it also counts how the atoms share the space.", "Our own script averages the atoms' charges, and gives any maximum of the density on a bond between two like atoms of a non-metal or metalloid to those atoms.", "The remaining notes are on the crystal's structure and ground state.", "In a crystal of molecules, the gap in r²SCAN+rVV10 was typically 35 to 45% narrower than by G₀W₀ in our tests."], "structure": {"cell": {"a": 8.511, "b": 9.53, "c": 10.506, "alpha": 77.53, "beta": 66.24, "gamma": 66.58}, "sites": [["C", "2i", 0.0214, 0.125, 0.1985], ["C", "2i", 0.0594, 0.76, 0.4619], ["C", "2i", 0.0796, 0.886, 0.3521], ["C", "2i", 0.2032, 0.0502, 0.1749], ["C", "2i", 0.2383, 0.9117, 0.2612], ["C", "2i", 0.2674, 0.7102, 0.0502], ["C", "2i", 0.2628, 0.2747, 0.7647], ["C", "2i", 0.3103, 0.5763, 0.1495], ["C", "2i", 0.3231, 0.4138, 0.7442], ["C", "2i", 0.3477, 0.3215, 0.2818], ["C", "2i", 0.4097, 0.5478, 0.2351], ["C", "2i", 0.4211, 0.8064, 0.2521], ["C", "2i", 0.4323, 0.4002, 0.3089], ["C", "2i", 0.443, 0.135, 0.741], ["C", "2i", 0.4895, 0.6515, 0.2469], ["H", "2i", -0.0577, 0.8027, 0.5556], ["H", "2i", -0.0416, 0.3312, 0.5727], ["H", "2i", 0.0426, 0.7701, 0.8528], ["H", "2i", 0.1339, 0.7967, 0.0976], ["H", "2i", 0.181, 0.7089, 0.4905], ["H", "2i", 0.3091, 0.0889, 0.0956], ["H", "2i", 0.3699, 0.7648, 0.0155], ["H", "2i", 0.2673, 0.6745, 0.9584], ["H", "2i", 0.3427, 0.209, 0.3237], ["H", "2i", 0.5049, 0.3567, 0.3811], ["S", "2i", 0.1085, 0.9695, 0.6725], ["S", "2i", 0.2437, 0.4235, 0.164], ["F", "2i", 0.1463, 0.265, 0.8966], ["F", "2i", 0.1787, 0.285, 0.6771], ["F", "2i", 0.2013, 0.5159, 0.8417], ["F", "2i", 0.3231, 0.4897, 0.6179], ["F", "2i", 0.4161, 0.0175, 0.837], ["F", "2i", 0.5012, 0.9194, 0.3858]], "relaxed_in": "r²SCAN+rVV10", "starting_structure": "a measured one from the Crystallography Open Database"}, "values": {"mean_charges_e": {"C": 0.18, "H": 0.07, "S": 0.28, "F": -0.67}, "charges_of_unlike_sites_e": {"C1": -0.27, "C2": 0.01, "C3": -0.21, "C4": -0.01, "C5": 0.02, "C6": 0.01, "C7": 1.27, "C8": -0.21, "C9": 1.2, "C10": -0.26, "C11": 0.03, "C12": -0.01, "C13": 0.0, "C14": 1.21, "C15": -0.01, "H1": 0.04, "H2": 0.06, "H3": 0.13, "H4": 0.06, "H5": 0.05, "H6": 0.08, "H7": 0.05, "H8": 0.04, "H9": 0.11, "H10": 0.08}, "mean_basin_volumes_Å3": {"C": 9.3, "H": 6.4, "S": 26.7, "F": 15.3}}, "ground_state": {"method": "r²SCAN+rVV10", "program": "our DFT code", "energy_above_hull_meV_per_atom": 256, "magnetic_order": "none"}, "notes_on_the_results": {"notes": ["The basins leave out 3% of the cell, where the density is under 0.001 electrons per bohr³.", "The remaining notes are on the crystal's structure and ground state.", "Its volume ends 10% smaller and its cell's c ends 6% shorter than in the measured structure from which it began. The calculation leaves out thermal and zero-point expansion."]}, "run_times": {"this_property": ["Our DFT code, r²SCAN+rVV10 single point with Bader charges (66 atoms, 75 k-points): 57 s on 16 vCPUs (Intel Xeon)."]}}